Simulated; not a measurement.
{"formula": "Ca3MgAl", "space_group": "Cmcm", "property": "relaxed structure and formation energy", "method": {"name": "r²SCAN", "program": "dft", "known_error": "On alloys and other crystals with few anions or none in our tests, it missed measured formation enthalpies by 0.05 eV per atom and volumes by 1.5% on average. Its competing phases and elements may have used any of our builds. Put on one zero, their energies agreed within 0.13 meV per atom in nine of ten, but about one magnetic run in fifty ended in another state."}, "notes": ["A learned potential took the relaxation's first steps, and DFT finished it. No distortion of lower symmetry was looked for, except any that an order of spins or orbitals brings, so the crystal may be unstable against one.", "The hull is built from a list of measured and predicted phases of these elements, in the same method. Most of those were relaxed by a learned potential and then loosely by DFT, which in a few left the potential's cell as it was.", "The states at the Fermi level are averaged over about 0.1 eV.", "A label such as Ca1 counts that element's sites, in the structure's order.", "The formation energy is relative to fcc Ca, hcp Mg and fcc Al.", "Our list of phases has no other structure of this formula, so none was compared."], "structure": {"cell": {"a": 5.403, "b": 21.139, "c": 5.402}, "sites": [["Ca", "4c", 0, 0.0698, 0.25], ["Ca", "4c", 0, 0.25, 0.25], ["Ca", "4c", 0, 0.4308, 0.25], ["Mg", "4c", 0, 0.6598, 0.25], ["Al", "4c", 0, 0.8398, 0.25]], "relaxed_in": "r²SCAN", "before_relaxation": {"source": "a calculated one from the Alexandria database", "space_group": "Cmcm", "cell": {"a": 5.403, "b": 20.978, "c": 5.405}, "sites": [["Ca", "4c", 0, 0.069, 0.25], ["Ca", "4c", 0, 0.2499, 0.25], ["Ca", "4c", 0, 0.4311, 0.25], ["Mg", "4c", 0, 0.6595, 0.25], ["Al", "4c", 0, 0.8407, 0.25]]}}, "values": {"formation_energy_eV_per_atom": -0.129, "energy_above_hull_meV_per_atom": 44, "cohesive_energy_eV_per_atom": 2.44, "band_gap_eV": 0.0, "states_at_fermi_level_per_eV_per_atom": 0.66, "unenhanced_sommerfeld_coefficient_mJ_per_K2_per_mol_of_atoms": 1.55, "density_g_per_cm3": 1.85, "volume_Å3_per_atom": 30.85, "magnetic_order": "none", "dimensions_of_bonding": 3, "is_polar": false, "nearest_neighbours_Å": {"Ca–Al": 3.3, "Ca–Mg": 3.3}, "neighbours": {"Ca1": "2 Mg at 3.30 Å, 2 Al at 3.31 Å and 9 Ca at 3.81 to 4.00 Å", "Ca2": "4 Al at 3.30 Å, 4 Mg at 3.31 Å and 6 Ca (1 at 3.81 and 5 at 3.82 Å)", "Ca3": "2 Mg at 3.31 Å, 2 Al at 3.32 Å and 9 Ca (5 at 3.82, 2 at 3.98 and 2 at 3.99 Å)", "Mg": "8 Ca (2 at 3.30 and 6 at 3.31 Å)", "Al": "8 Ca (4 at 3.30, 2 at 3.31 and 2 at 3.32 Å)"}, "shortest_distances_of_other_pairs_Å": {"Mg–Al": 3.81}, "lowest_mixture_of_other_formulas": [{"formula": "Ca8Al3", "space_group": "P-1", "share_of_atoms": 0.668, "formation_energy_eV_per_atom": -0.185, "structure_is_from": "the Materials Project"}, {"formula": "CaMg2", "space_group": "P6_3/mmc", "share_of_atoms": 0.3, "formation_energy_eV_per_atom": -0.131, "structure_is_from": "the Materials Project"}, {"formula": "Ca4Al5", "space_group": "P6_3/mmc", "share_of_atoms": 0.032, "formation_energy_eV_per_atom": -0.315, "structure_is_by_analogy": true}], "energy_above_that_mixture_meV_per_atom": 44}, "notes_on_the_results": {"notes": ["The relaxed crystal is itself among the listed phases, one from Alexandria.", "No moments survive from a start with parallel spins."]}, "run_times": {"relaxation_and_ground_state": ["The learned potential PET-MAD, first guess at the structure, which DFT may not use (10 atoms): 16 s on 4 vCPUs (AMD EPYC).", "r²SCAN single point, 3 runs (10 atoms): from 9 s (100 k-points, light settings) to 36 s (36 k-points, spin-polarised) on 4 vCPUs (AMD EPYC), summing to 70 s.", "r²SCAN relaxation, 2 runs (10 atoms): 13 s (128 k-points, 6 steps) and 17 s (270 k-points, 5 steps) on 16 vCPUs (AMD EPYC).", "r²SCAN single point with band energies (10 atoms, 144 k-points, bands at 147 k-points): 13 s on 16 vCPUs (AMD EPYC).", "Together these used 17 vCPU-minutes."]}}